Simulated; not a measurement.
{"formula": "CuGeO3", "space_group": "C2/m", "property": "refractive index and optical absorption", "method": {"name": "r²SCAN+rVV10 by independent particles, moved to HSE06's gap, without excitons, local fields, phonons or spin–orbit coupling", "program": "dft", "known_error": "We have no test on magnets, and in our tests on 54 other crystals with direct gaps over 1.2 eV, it missed the refractive index measured below the gap by 3% on average."}, "notes": ["The onsets share the error of HSE06's gap. In our tests on nine magnetic oxides of copper, HSE06's gap was always wider than the measured one, by 1.4 eV on average.", "The remaining notes are on the crystal's structure and ground state.", "Without a U, the gap in r²SCAN+rVV10 of a compound with moments on an open d shell can be several times too narrow.", "r²SCAN+rVV10 can choose the wrong magnetic order, or give one to a crystal that really has none."], "caution": "Some of these results are doubtful; see the notes after them.", "structure": {"cell": {"a": 11.314, "b": 2.972, "c": 6.796, "beta": 101.64}, "sites": [["Cu", "4i", 0.1202, 0, 0.4231], ["Ge", "4i", 0.3878, 0, 0.173], ["O", "4i", 0.1487, 0, 0.9632], ["O", "4i", 0.3199, 0, 0.3864], ["O", "4i", 0.4543, 0, 0.7399]], "relaxed_in": "r²SCAN+rVV10", "starting_structure": "a calculated one from the Alexandria database"}, "values": {"refractive_index_at_long_wavelengths": 1.91, "electronic_permittivity": 3.64, "refractive_index_at_589_nm": 1.95, "refractive_index_at_589_nm_by_polarisation": {"at 28° from a": 1.84, "at 40° from c": 1.95, "along b": 2.05}, "birefringence_at_long_wavelengths": 0.184, "birefringence_at_589_nm": 0.212, "abbe_number": 31, "onset_of_direct_absorption_at_1_per_μm_eV": 4.12, "onset_above_band_gap_eV": 0.18, "onset_of_direct_absorption_at_10_per_μm_eV": 4.28, "direct_absorption_at_589_nm_per_μm": 0, "efficiency_of_an_ideal_solar_cell_0.5_μm_thick_by_direct_absorption_percent": 0.0}, "measured": ["Measured on CuGeO3 (Pmma): electronic permittivity 3 (along y).", "Measured on CuGeO3 (Pmma): electronic permittivity 3 (along y, axis labelled y in source)."], "ground_state": {"method": "r²SCAN+rVV10", "program": "dft", "energy_above_hull_meV_per_atom": 93, "magnetic_order": "antiferromagnetic"}, "notes_on_the_results": {"notes": ["Every transition is moved up by 2.37 eV, which makes the least direct gap 4.10 eV, as in HSE06. The band gap in HSE06 is 3.94 eV, and without phonons nothing is absorbed between the two.", "The transition across r²SCAN+rVV10's least direct gap is weak: its Kane energy 2|p|²/m is 0.01 eV, as a mean over polarisations. No transition at that point up to 3.0 eV higher has a mean Kane energy of 1 eV.", "The polarisations' onsets lie close together: their spread, from where one reaches 1 per μm to where all do, is 0.07 eV.", "Up to 11 eV, the mean ε₂, smoothed by 0.1 eV, has peaks of 1.7 at 4.4 eV, 3.4 at 6.7 eV, 2.9 at 8.4 eV and 2.8 at 9.2 eV.", "The shift exceeds the gap that it corrects, so the strength of the absorption near the edge is uncertain. Where that absorption is strong, the index is uncertain too, even at long wavelengths. In a magnet one shift for all transitions is crude, and those within an ion's own shell, which colour many such crystals, are missing. Local fields would lower the index and the absorption most for light polarised perpendicular to its layers. In our tests on four layered semiconductors, that index less the one within the layers was 0.2 to 0.6 too high, so a large birefringence may be half the real one, and a small one many times too small or of the wrong sign.", "The remaining notes are on the crystal's structure and ground state.", "Another structure of this formula, a measured one (COD 1539510) in space group Pmma, lies 32 meV per atom below the crystal."]}, "run_times": {"this_property": ["HSE06 single point with band energies (20 atoms, 36 k-points, bands at 11 k-points, spin-polarised): 51 s on 16 vCPUs (AMD EPYC).", "r²SCAN+rVV10 single point with independent-particle optics (20 atoms, 200 k-points, 155 bands, k·p interpolation between the k-points, spin-polarised): 84 s on 16 vCPUs (AMD EPYC).", "r²SCAN+rVV10 single point with independent-particle optics (20 atoms, 200 k-points, 1 k-point for the optics, 28 empty bands, spin-polarised): 48 s on 16 vCPUs (AMD EPYC).", "Together these used 49 vCPU-minutes."]}}